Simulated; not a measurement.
{"formula": "Ti2Al3", "space_group": "P4/m", "property": "Bader charges", "method": {"name": "r²SCAN, with Bader's analysis of the density", "program": "our DFT code", "known_error": "In our tests on over 100 crystals, our DFT code's and VASP's mean charges of an element differed by 0.01 e in the median, and by about 0.3 e at most, in perchlorates, where our DFT code's match a calculation with all the electrons."}, "notes": ["Sites are numbered by element in the order of the structure's list, and are given only where an element's atoms differ by 0.05 e or more.", "A Bader charge is not an oxidation state: in a salt it's usually smaller, and in an alloy it also counts how the atoms share the space.", "Our own script averages the atoms' charges, and gives any maximum of the density on a bond between two like atoms of a non-metal or metalloid to those atoms.", "Electrons between the atoms, as in an electride, count as an atom's unless the density has a maximum there."], "caution": "The crystal's structure or ground state is in some doubt; see the notes after the results.", "values": {"mean_charges_e": {"Ti": 0.82, "Al": -0.55}, "charges_of_unlike_sites_e": {"Al1": -0.39, "Al2": -0.48, "Al3": -0.6}, "mean_basin_volumes_Å3": {"Ti": 12.7, "Al": 18.0}}, "structure": {"cell": {"a": 6.291, "c": 4.016}, "sites": [["Ti", "4j", 0.1975, 0.3798, 0], ["Al", "1a", 0, 0, 0], ["Al", "1d", 0.5, 0.5, 0.5], ["Al", "4k", 0.1014, 0.6903, 0.5]], "relaxed_in": "r²SCAN", "starting_structure": "a calculated one, made by putting other elements into a structure from the Materials Project or the Crystallography Open Database and relaxing it with the learned potential PET-OMat"}, "ground_state": {"method": "r²SCAN", "program": "our DFT code", "energy_above_hull_meV_per_atom": 1, "magnetic_order": "none"}, "notes_on_the_results": {"notes": ["The remaining notes are on the crystal's structure and ground state.", "Learned potentials relaxed some other structures of this formula and put them higher, and DFT didn't calculate them, so one may still be lower."]}, "run_times": {"this_property": ["Our DFT code, r²SCAN single point with Bader charges (10 atoms, 576 k-points): 26 s on 4 vCPUs (AMD EPYC)."]}}